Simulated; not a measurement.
{"formula": "Cs2BeCrS4", "space_group": "Fddd", "property": "Bader charges", "method": {"name": "r²SCAN+rVV10, with Bader's analysis of the density", "program": "our DFT code", "known_error": "In our tests on over 100 crystals, our DFT code's and VASP's mean charges of an element differed by 0.01 e in the median, and by about 0.3 e at most, in perchlorates, where our DFT code's match a calculation with all the electrons."}, "notes": ["A Bader charge is not an oxidation state: in a salt it's usually smaller, and in an alloy it also counts how the atoms share the space.", "Our own script averages the atoms' charges, and gives any maximum of the density on a bond between two like atoms of a non-metal or metalloid to those atoms.", "The remaining notes are on the crystal's structure and ground state.", "Without a U, the gap in r²SCAN+rVV10 of a compound with moments on an open d shell can be several times too narrow.", "r²SCAN+rVV10 can choose the wrong magnetic order, or give one to a crystal that really has none."], "structure": {"origin_choice": 2, "cell": {"a": 5.477, "b": 13.528, "c": 24.367}, "sites": [["Cs", "16g", 0.125, 0.125, 0.4486], ["Be", "8a", 0.125, 0.125, 0.125], ["Cr", "8b", 0.125, 0.125, 0.625], ["S", "32h", 0.1194, 0.2888, 0.3264]], "relaxed_in": "r²SCAN+rVV10", "starting_structure": "a calculated one from the Alexandria database"}, "values": {"mean_charges_e": {"Cs": 0.83, "Be": 1.67, "Cr": 1.36, "S": -1.17}, "mean_basin_volumes_Å3": {"Cs": 37.8, "Be": 2.0, "Cr": 10.3, "S": 34.4}}, "ground_state": {"method": "r²SCAN+rVV10", "program": "our DFT code", "energy_above_hull_meV_per_atom": 17, "magnetic_order": "antiferromagnetic"}, "run_times": {"this_property": ["Our DFT code, r²SCAN+rVV10 single point with Bader charges (32 atoms, 60 k-points, spin-polarised): 67 s on 16 vCPUs (AMD EPYC)."]}}